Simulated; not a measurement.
{"formula": "Zn(NH3)CO3", "space_group": "Pna2_1", "property": "point defect", "of": {"defect": "V on Zn's site"}, "method": {"name": "r²SCAN+rVV10 supercell at one k-point, searched from several starting structures in PBEsol, corrected for its size, and set against HSE06's band edges", "program": "VASP 6.6.1, with our DFT code for the band edges and the permittivity, and pydefect 0.10.1 for the correction", "known_error": "Twenty-nine levels of Ti to Cu, nearly all in tetrahedral semiconductors, were 0.2 eV from measured ones on average, but both in gaps of over 3.5 eV were 0.8 too high; formation energies were 0.5 eV off for Schottky and Frenkel pairs, nearly all in halides, and a like calculation of neutral oxygen vacancies was 0.8 eV off."}, "notes": ["Charges from +3 to −3 were calculated, in a supercell of 72 atoms whose images lie 9.2 Å apart. There, at one mean-value k-point, away from Γ, VASP relaxed 38 defect structures with PBEsol, and then, with r²SCAN+rVV10, the best at each charge that the defect held. A relaxation stops, often at its first step in the second functional, once it is predicted to gain under 4 meV more in the first or 8 meV in the second, and that gain is counted. One that runs out of steps may have up to 50 meV left. The size correction (after Kumagai and Oba) uses a static permittivity of 4.5 to 5.2 by axis.", "Only the nearest neighbours are listed, so longer bonds may be left out.", "The remaining notes are on the crystal's structure and ground state.", "The gap in r²SCAN+rVV10 is typically 20 to 30% too narrow, by our tests."], "caution": "Some of these results are doubtful; see the notes after them.", "structure": {"cell": {"a": 9.197, "b": 7.544, "c": 5.256}, "sites": [["Zn", "4a", 0.1426, 0.1825, 0], ["C", "4a", 0.122, 0.8616, 0.2578], ["O", "4a", 0.0148, 0.1065, 0.7241], ["O", "4a", 0.1606, 0.7188, 0.3731], ["O", "4a", 0.218, 0.9687, 0.1745], ["N", "4a", 0.0607, 0.3455, 0.2605], ["H", "4a", 0.0446, 0.6304, 0.7112], ["H", "4a", 0.0612, 0.2818, 0.4321], ["H", "4a", 0.11, 0.4654, 0.2861]], "relaxed_in": "r²SCAN+rVV10", "starting_structure": "a calculated one from the Materials Project"}, "values": {"stable_charges": null, "transition_levels": null, "formation_energy_with_fermi_level_at_valence_band_top_eV": null, "formation_energy_with_fermi_level_in_mid_gap_eV": null}, "ground_state": {"method": "r²SCAN+rVV10", "program": "our DFT code", "energy_above_hull_meV_per_atom": 3, "magnetic_order": "none"}, "notes_on_the_results": {"notes": ["The band edges are HSE06's, by our DFT code, 5.8 eV apart. Aligned by the mean electrostatic potential, HSE06's valence-band top lies 0.92 eV below r²SCAN+rVV10's, and its conduction-band bottom 0.55 eV above r²SCAN+rVV10's, whose gap is 4.33 eV with the supercell's settings. Unless it is said below, a deep level stays put while those edges move, so its depth changes by that edge's shift.", "The defect's levels aren't settled, since at a charge of +3, +2 and −3 the whole cell rearranged. Started from the same rearrangement, the perfect supercell gains nothing that matters in PBEsol, so the rearrangement is the defect's own, and reaches too far for this cell.", "The study goes on without counting those runs of the defect, so none of the numbers below is settled. That leaves no calculated state at a charge of +3 and +2, though one there may be stable. It may lie far lower, so any formation energy below may be far too high, and any charge beyond those that were calculated is a guess. As the Fermi level rises through the gap, the defect's charge goes from +1 to 0, then −1. (+1/0) lies 3.23 eV above the valence-band top and 2.58 eV below the conduction-band bottom. (0/−1) lies 5.38 eV above the valence-band top and 0.43 eV below the conduction-band bottom.", "At a charge of +1, with two unpaired electrons and 94% of the atoms' spin on one V, it has 3 O at 1.92 Å and 1 N at 2.08 Å, where Zn had 3 O at 1.95 to 1.98 Å and 1 N at 1.99 Å. At a charge of 0, with three unpaired electrons and 95% of the atoms' spin on one V, it has 4 O at 2.03 to 2.29 Å and 1 N at 2.12 Å, where Zn had 3 O at 1.95 to 1.98 Å and 1 N at 1.99 Å, and lies 0.4 Å off the site. At a charge of −1, with two unpaired electrons and 89% of the atoms' spin on one V, it has 1 C at 1.99 Å, 4 O at 2.01 to 2.18 Å and 1 N at 2.12 Å, where Zn had 3 O at 1.95 to 1.98 Å and 1 N at 1.99 Å, and lies 0.5 Å off the site, and 2 O atoms have moved 0.8 to 1.1 Å off their sites.", "Formation energy, not settled: 2.10 eV with the Fermi level in mid-gap (−0.81 eV at the valence-band top and 2.00 eV at the conduction-band bottom), with chemical potentials, counted from the elements at 0 K, of −3.36 eV for V and −0.94 eV for Zn, in equilibrium with elemental C, solid ZnO from the Materials Project, solid ZnCO₃ from the Materials Project, solid NH₄CH₂O₂N from the Materials Project, solid (NH₄)₂CO₃·H₂O from OQMD and solid Zn₂VO₄(OH) from the Materials Project. By these energies the crystal can't form from H₂, N₂ and O₂ at 1000 K and 1 bar (−0.71 eV for H, −1.03 eV for N and −1.10 eV for O), so, of the growths that its competing phases allow, the one that needs the least of those gases is taken, whether or not it is the best. Where the energy is below zero, the defect would form until it had moved the Fermi level. These energies put the crystal 3 meV per atom above its competing phases of other formulas, which is within the functional's error, so it is taken as level with them, which narrows the chemical potentials' range or fixes them.", "At a charge of 0 the defect can capture a hole from the valence-band top, which frees 3.23 eV. Its luminescence isn't settled, since its levels aren't, so these numbers are only for information. The atoms then move, by 3.6 amu^½ Å in mass-weighted distance, and give 1.19 eV to phonons, so the emission peaks at 2.04 eV. Of that relaxation, 0.40 eV is the correction for the cell's size, mostly for the ions' polarisation beyond it. The motion and its forces are only those within the cell. By the forces that set off that motion, the phonons' mean energy is 88 meV, and so the Huang–Rhys factor is 13. That makes the band 0.76 eV wide at half its height in the cold, and 0.79 eV at 300 K. The two states' parabolas cross 0.87 eV up, which is the classical barrier to capture without light. Any error in HSE06's gap passes into these energies.", "At a charge of +3, +2 and −3 at least one starting structure didn't settle, or rearranged the whole cell, and is left out. Where V has a partly filled d or f shell, its levels are less sure, since r²SCAN misplaces such a shell.", "These further numbers aren't settled. States at a charge of +3, +2 and −3 aren't counted, since the whole cell rearranged. If they are counted, then by r²SCAN+rVV10's own states, at +3, +2, +1, 0, −1, −2 and −3, (+2/+1) lies 0.81 eV above the valence-band top, the uncounted state at a charge of +3 misses being stable by 0.90 eV and the uncounted state at a charge of −3 misses being stable by 1.88 eV."]}, "run_times": {"this_property": ["Our DFT code, r²SCAN single point (36 atoms, 45 k-points): 16 s on 4 vCPUs (AMD EPYC).", "Our DFT code, r²SCAN single point (36 atoms, 120 k-points): 16 s on 16 vCPUs (AMD EPYC).", "Our DFT code, r²SCAN single point with band energies (36 atoms, 45 k-points, bands at 54 k-points): 19 s on 16 vCPUs (AMD EPYC).", "Our DFT code, r²SCAN single point with band energies (36 atoms, 45 k-points, bands at 4 k-points): 25 s on 4 vCPUs (AMD EPYC).", "Our DFT code, HSE06 single point (36 atoms, 18 k-points): 58 s on 16 vCPUs (AMD EPYC).", "Our DFT code, r²SCAN single point with band energies (36 atoms, 64 k-points, bands at 4 k-points): 11 s on 16 vCPUs (AMD EPYC).", "Our DFT code, r²SCAN DFPT Γ-point phonons, permittivity and Born charges with their ground state (36 atoms, 45 k-points, further k-points of its own for the field's response): 84 s on 16 vCPUs (AMD EPYC).", "pydefect, finite-size charge corrections, 51 runs: 2 to 4 s each on 4 vCPUs, summing to 2.0 min.", "Its runs, timed or not, include those on the perfect crystal, and any on an element, but not those behind its hull of competing phases."]}}